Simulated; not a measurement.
{"formula": "TbDyO2(CN2)", "space_group": "P3m1", "property": "band gap", "method": {"name": "HSE06, without phonons or spin–orbit coupling", "program": "our DFT code", "known_error": "In our tests on crystals other than halides to which it gave 4 to 6 eV, HSE06 missed 14 measured band gaps by 0.4 eV on average, nearly always too narrow, and 28 edges of absorption by as much, either way."}, "notes": ["Real 4f levels can lie within the gap, and absorb light below it.", "Coordinates of k are in the reciprocal axes of the conventional cell.", "The remaining notes are on the crystal's structure and ground state.", "Tb and Dy are calculated as trivalent, with their 4f electrons held in the core, so those moments and levels are left out. Their PAW files are pslibrary's, regenerated with an added f projector that was set by agreement with VASP."], "values": {"band_gap_eV": 5.17, "gap_type": "direct", "valence_top_at": "Γ", "conduction_bottom_at": "Γ", "least_direct_gap_eV": 5.17}, "structure": {"cell": {"a": 3.72, "c": 8.167}, "sites": [["Tb", "1a", 0, 0, 0], ["Dy", "1b", "1/3", "2/3", 0.3547], ["C", "1c", "2/3", "1/3", 0.6767], ["O", "1a", 0, 0, 0.2813], ["O", "1b", "1/3", "2/3", 0.076], ["N", "1c", "2/3", "1/3", 0.5265], ["N", "1c", "2/3", "1/3", 0.827]], "relaxed_in": "r²SCAN", "starting_structure": "a calculated one from the Open Quantum Materials Database"}, "ground_state": {"method": "r²SCAN", "program": "our DFT code", "energy_above_hull_meV_per_atom": 0, "band_gap_eV": 4.33, "magnetic_order_without_4f_moments": "none"}, "notes_on_the_results": {"notes": ["The valence bands are as high at a point near k = (0.06, 0, 0.1), to within 0.01 eV.", "The remaining notes are on the crystal's structure and ground state.", "Tb's filled 4f level can really lie above the anions' bands, and narrow the gap greatly. Tb₂O₃'s measured optical gap is 3.8 eV (quoted by Gillen et al., arXiv:1208.0503), while in our test HSE06 gave 5.1 with Tb's 4f shell frozen."]}, "run_times": {"this_property": ["Our DFT code, HSE06 single point with band energies (7 atoms, 75 k-points, bands at 5 k-points): 39 s on 16 vCPUs (Intel Xeon)."]}}